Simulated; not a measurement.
{"formula": "LaSbTe", "space_group": "P4/nmm", "property": "surface energy and work function", "of": {"face": "(0 0 1)", "termination": "Te, with La at 0.92 Å beneath it as cut"}, "method": {"name": "r²SCAN+rVV10 on a slab", "program": "dft", "known_error": "In our r²SCAN tests, work functions were 0.2 eV too low on average and up to 0.7 (37 faces of 16 crystals), and five elements' mean surface energies within 21% of measurement; compounds' are untested."}, "notes": ["The surface stress is rough: in our test on one face of a metal, it went from 0.8 to 1.9 N/m with the mesh and the thickness.", "The cut breaks 10.3 La–Te (3.37 Å) bonds per nm², for the two new faces together.", "The slab is bare and stoichiometric. A learned potential (PET-OMat) chose its cut and starting positions, from which r²SCAN+rVV10 relaxed it. A reconstruction may have been missed, and no other thickness was tried.", "The values leave out spin–orbit coupling."], "structure": {"origin_choice": 2, "cell": {"a": 4.397, "c": 9.637}, "sites": [["La", "2c", 0.25, 0.25, 0.2773], ["Sb", "2a", 0.75, 0.25, 0], ["Te", "2c", 0.25, 0.25, 0.6274]], "relaxed_in": "r²SCAN+rVV10", "starting_structure": "a calculated one from the Materials Project", "slab": {"atoms": 12, "thickness_A": 19.3, "surface_cell": {"a": 4.4, "b": 4.4, "gamma": 90.0}}}, "values": {"surface_energy_J_per_m2": 0.48, "work_function_eV": 5.53, "tensile_surface_stress_averaged_over_directions_N_per_m": 1.8, "outer_atoms_move_out_from_slab_middle_A": {"Te": 0.11}}, "ground_state": {"method": "r²SCAN+rVV10", "program": "dft", "energy_above_hull_meV_per_atom": 0, "magnetic_order": "none"}, "run_times": {"this_property": ["The learned potential PET-OMat, first guess at the structure, which DFT may not use (6 atoms): 7 s on 4 vCPUs (AMD EPYC).", "The learned potential PET-OMat, screening and relaxations of candidate slabs, 3 runs (at most 112 atoms): from 33 s (1 face) to 86 s (12 faces) on 16 vCPUs (Intel Xeon), summing to 2.5 min.", "r²SCAN+rVV10 relaxation in a fixed cell, 4 runs (cell with vacuum): from 13 s (12 atoms, 81 k-points, 4 steps) to 4.7 min (48 atoms, 20 k-points, 6 steps) on 16 vCPUs (AMD EPYC), summing to 6.4 min.", "r²SCAN+rVV10 single point, 7 runs: from 13 s (12 atoms, 169 k-points, cell with vacuum) to 4.5 min (48 atoms, 42 k-points, cell with vacuum) on 16 vCPUs (AMD EPYC), summing to 7.1 min.", "r²SCAN+rVV10 single point (6 atoms, 1,183 k-points): 19 s on 4 vCPUs (Intel Xeon 6975P-C).", "r²SCAN+rVV10 single point with band energies (24 atoms, 78 k-points, bands at 21 k-points, cell with vacuum): 66 s on 16 vCPUs (AMD EPYC).", "Together these used 4.6 vCPU-hours.", "These runs were for 4 cuts of its faces together."]}}